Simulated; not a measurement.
{"formula": "CrAs", "space_group": "P6_3/mmc", "property": "relaxed structure and ground state", "method": {"name": "MS2", "program": "VASP 6.6.1", "in_general": "The crystal is relaxed with density functional theory in VASP, a plane-wave PAW code, using MS2, a meta-GGA functional, with spin. DFT starts from a learned potential's guess (PET-MAD or PET-OMat) where that lies near the starting structure, and from the starting structure too where the guess goes far. A few collinear magnetic orders are tried wherever a moment survives, and the relaxation keeps the starting symmetry unless such an order lowers it. All this is at 0 K, for perfectly ordered crystals, without zero-point energy, spin–orbit coupling, a Hubbard U or long-range dispersion forces. VASP gives the energies, forces and stresses, and our own optimiser moves the atoms and the cell, with the stress corrected for the finite cutoff. In our tests, runs on one structure settled in states up to 0.17 eV per atom apart, and volumes were up to 8% too small.", "caveats": ["In our tests on magnetic metals, MS2's runs in VASP on one structure settled in states up to 0.17 eV per atom apart."]}, "structure": {"cell": {"a": 3.732, "c": 5.382}, "sites": [["Cr", "2a", 0, 0, 0], ["As", "2c", "1/3", "2/3", 0.25]], "relaxed_in": "MS2", "starting_structure": "a measured one from the Crystallography Open Database", "before_relaxation": {"space_group": "Pnma", "cell": {"a": 5.741, "b": 3.486, "c": 6.222}, "sites": [["Cr", "4c", 0.01, 0.25, 0.19], ["As", "4c", 0.2, 0.25, 0.58]]}}, "values": {"volume_Å3_per_atom": 16.23, "density_g_per_cm3": 6.49, "formation_energy_eV_per_atom": -0.358, "band_gap_eV": 0.0, "magnetic_order": "antiferromagnetic", "net_spin_moment_μB_per_formula_unit": 0.0, "largest_atomic_spin_moment_μB": 2.52}, "measured": ["The calculation began from the structure of COD 9008929 (Wyckoff, Crystal Structures, volume 1, 1963)."], "notes_on_the_results": {"notes": ["Relaxed CrAs: space group P6_3/mmc, 4 atoms in the primitive cell, 16.23 Å³ per atom, 6.49 g/cm³", "The crystal began in space group Pnma with 8 atoms in the primitive cell, and ended within 0.03 Å of this higher symmetry.", "Neighbours: Cr has 6 As at 2.54 Å and 2 Cr at 2.69 Å [CrAs₆ octahedron, angles 85 to 95°]. As has 6 Cr at 2.54 Å.", "Formation energy: −0.358 eV per atom, from antiferromagnetic bcc Cr (space group Im-3m) and grey As (space group R-3m).", "Magnetism: antiferromagnetic, with no net moment. Spins are opposed in all of the Cr–Cr pairs at 2.69 Å and in none at 3.73 Å. The spins form alternating (001) layers, 2.7 Å apart. The moments within atomic spheres, whose radii are about 0.4 of each atom's shortest bond and so grow with it, are Cr ±2.52 μB.", "This is the lowest state found from 24 collinear starts. On one structure close to the final one, rougher runs with fewer k-points give the states these energies in meV per Cr, by the share of Cr–Cr pairs that are opposed: this order (all at 2.69 Å, none at 3.73 Å and none at 6.46 Å), −196; all at 2.69 Å, 2/3 at 3.73 Å and 2/3 at 6.46 Å, −138; all at 2.69 Å, 2/3 at 3.73 Å and 1/3 at 6.46 Å, −137; half at 2.69 Å, 2/3 at 3.73 Å and 2/3 at 6.46 Å, −67; parallel, 0. With each relaxed and with the full k-points, this state lies 130 meV per Cr below parallel spins. The list leaves out further states, from +42 up.", "Band gap (MS2): none, so it is a metal. Its electrons could fill whole bands, but these overlap the next by at least 0.74 eV. The density of states at the Fermi level, averaged over about 0.1 eV, is 0.21 per eV per atom."]}, "run_times": {"this_calculation": ["VASP, MS2 single point, 15 runs (8 atoms, light settings): from 5.5 min (200 k-points) to 16 min (210 k-points, spin-polarised) on 4 vCPUs, summing to 2.9 h.", "VASP, MS2 single point, 22 runs (spin-polarised): from 3.6 min (8 atoms, 200 k-points, light settings) to 52 min (16 atoms, 192 k-points) on 16 vCPUs, summing to 4.8 h.", "The learned potential PET-OMat, finite-difference Hessian to precondition DFT's relaxation, 19 runs: from 7 s (16 atoms) to 14 s (8 atoms) on 4 vCPUs, summing to 3.5 min.", "VASP, MS2 relaxation, 8 runs (8 atoms, spin-polarised): from 12 min (160 k-points, 3 steps) to 42 min (350 k-points, 4 steps) on 16 vCPUs, summing to 3.6 h.", "VASP, MS2 relaxation, 11 runs (16 atoms, spin-polarised): from 18 min (80 k-points, 3 steps) to 63 min (96 k-points, 5 steps) on 32 vCPUs, summing to 6.7 h.", "VASP, MS2 single point with band energies (4 atoms, 1,764 k-points, bands at 500 k-points, spin-polarised): 11 min on 32 vCPUs (AMD EPYC).", "Together these used 365 vCPU-hours."]}}